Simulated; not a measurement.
{"material": "amorphous SiO₂/largely crystalline HfO₂ with an oxide layer of 75% Ga and 25% Tl", "family": "dipole layers between amorphous silica and largely crystalline hafnia", "design": {"dopant": "Tl", "codopant": "Ga", "share": 75}, "added_cations_1e14_per_cm2": {"Ga": 5.44, "Tl": 1.81}, "method": "Learned potentials made this structure. NEP89 quenched the two films, and PET-MAD relaxed them, and then, with every mass set to 25 u, melted the middle of the stack at 5000 K, held it at 3200 K for 4.5 ps, cooled it to 1400 K in 9 ps and then to 100 K, and relaxed it. r²SCAN at 500 eV (PAW, Γ point, dipole correction) then relaxed it for up to 12 steps, towards 0.12 eV/Å. Atoms tagged 0 stayed where the potentials put them, and those tagged 2 moved as one body. The undoped stacks' and crystalline oxides' values were calculated beforehand in the DFT code, with the same PAW files. A threshold shift is the vacuum step of a blank, which is the same stack with a layer of HfO₂, less this stack's.", "check_against_measurements": "This method missed its check: for six elements, differences between mean shifts were 0.32 V off, where 0.25 was allowed and predicting no change gives 0.44. That supports a large change's direction, and not its size. The other quantities are unchecked. No measured shift was compared for Ga. No measured shift was compared for Tl.", "limits": "There is no silicon channel, gate metal or fixed charge, and the layer was put at the interface by hand. The potentials have no explicit long-range electrostatics. PET-MAD's energies favour large dipoles more than r²SCAN's do, so it probably exaggerates differences between layers. The slab's free faces can set its gap. The melt's height is fixed by an assumed volume for each oxide, which the added thickness mostly repeats.", "note": "This is one small glass. Its step scatters from glass to glass by 0.6 to 1.2 V, depending on the layer, so only the mean of many is a prediction. A state's shares are as the DFT code divides it among the atoms, and another division would give other shares.", "zero_of_the_shifts": "The blank only adds HfO₂ to HfO₂, which should shift nothing, yet its vacuum step lies 0.26 ± 0.05 V from that of the stack with no layer, for an unknown cause. So the zero of these shifts is unsure by about that much, and those from the blank were mostly more negative than the measured ones.", "threshold_shift_of_all_cells_V": {"mean": -0.435, "standard_error": 0.077, "cells": 125, "mean_from_the_stack_with_no_layer": -0.174}, "r2SCAN": {"vacuum_step_hafnia_less_silica_eV": -1.955, "slab_gap_eV": 3.786, "highest_filled_state_shares": {"O": 0.94, "Si": 0.05, "Hf": 0.0, "Tl": 0.01, "Ga": 0.0}, "lowest_empty_state_shares": {"O": 0.46, "Si": 0.0, "Hf": 0.44, "Tl": 0.01, "Ga": 0.09}, "threshold_shift_V": 1.187, "largest_force_left_eV_per_angstrom": 0.147, "dopants": {"Ga": {"effective_coordination_number": 4.03, "oxygen_bond_angstrom": 1.86, "share_of_its_oxygens_on_Si": 0.16, "share_of_its_oxygens_on_Hf": 0.74}, "Tl": {"effective_coordination_number": 7.22, "oxygen_bond_angstrom": 2.943, "share_of_its_oxygens_on_Si": 0.71, "share_of_its_oxygens_on_Hf": 0.35}}, "Si_O_Si_bridges": 46, "oxygens_on_one_Si": 5, "O_O_bonds": 0}, "structure_from_the_learned_potentials": {"cell_angstrom": [10.5, 10.5, 29.0], "elements": "O Si Si O O Si Si O O Si O O O O O O Si Si O O O O O Si O O O O O Si O O Si Si Si O O O O O Si O Si O O Si O Si O O O O O O Si Si Si O Si O Si O O O O O Si Si Si O O O O O Hf O O O O O Hf O Hf O Hf O O O O Hf O O O O O Hf O Hf Hf O Hf O O Hf Hf O O O O Hf O O Hf O O Hf Hf O Hf Hf O Hf Hf O O O Hf O O O O Hf O Hf O O Hf Hf O O O O O O Tl O Ga O O O O O Tl O O Ga Ga O Ga O Ga Ga", "tags": "100010010110110111110011000011111010011100101100100110011100101100100111222212212121221211222221122221211212112212211212111111212112211222111111111111111111111111", "positions_angstrom": [[0.883, 4.199, 10.468], [0.858, 0.258, 6.692], [0.683, 7.931, 6.344], [0.767, 7.976, 7.974], [0.51, 3.011, 12.734], [5.648, 7.048, 6.598], [1.409, 3.101, 6.757], [4.348, 5.818, 12.464], [6.904, 7.275, 5.546], [4.591, 1.361, 14.579], [5.745, 2.223, 15.345], [8.52, 2.298, 8.219], [4.755, 1.74, 13.005], [6.186, 10.345, 12.101], [2.857, 6.079, 8.063], [4.053, 0.397, 10.864], [2.834, 6.449, 12.272], [5.324, 1.113, 11.582], [9.588, 5.303, 11.979], [1.941, 9.442, 10.345], [10.346, 3.455, 6.498], [1.143, 9.414, 5.81], [4.38, 4.97, 15.808], [9.135, 10.334, 10.817], [4.306, 6.373, 5.942], [8.108, 4.556, 6.998], [7.948, 8.412, 7.63], [8.141, 2.042, 5.746], [8.293, 9.106, 11.49], [7.631, 2.473, 9.727], [8.555, 3.351, 10.844], [2.56, 6.568, 10.659], [5.597, 6.221, 11.475], [8.178, 8.204, 6.01], [6.706, 9.094, 11.226], [1.36, 10.481, 8.214], [1.685, 6.778, 5.816], [1.949, 1.782, 10.507], [6.361, 9.288, 9.642], [1.952, 0.512, 12.604], [8.206, 0.493, 6.3], [6.148, 6.028, 7.746], [0.559, 1.365, 12.897], [6.993, 0.261, 7.394], [2.82, 7.871, 13.026], [2.466, 0.332, 11.029], [1.627, 2.932, 8.344], [8.802, 3.104, 6.823], [9.983, 9.482, 9.739], [5.395, 8.51, 7.328], [6.852, 3.969, 9.249], [8.199, 0.916, 10.142], [4.974, 6.134, 9.971], [9.749, 0.4, 6.814], [2.838, 5.842, 6.469], [2.003, 3.231, 9.829], [8.325, 4.97, 10.912], [6.939, 5.34, 11.728], [6.639, 9.308, 8.063], [1.596, 1.596, 6.124], [0.504, 4.48, 11.999], [2.412, 4.269, 6.184], [6.001, 7.758, 11.776], [6.138, 2.103, 10.63], [9.667, 7.594, 5.82], [8.064, 9.692, 5.305], [3.449, 5.73, 9.56], [0.899, 9.18, 9.065], [7.376, 5.182, 8.315], [8.38, 5.841, 9.498], [7.071, 10.179, 16.62], [3.36, 4.12, 9.854], [4.602, 6.536, 21.884], [4.272, 8.286, 23.695], [3.124, 10.036, 23.269], [7.081, 4.786, 23.648], [7.961, 2.435, 17.429], [9.525, 8.289, 23.692], [7.124, 10.039, 21.689], [8.343, 0.076, 19.036], [0.46, 1.286, 22.162], [9.108, 4.757, 15.437], [5.716, 4.785, 22.17], [3.139, 1.703, 15.259], [3.126, 3.036, 23.266], [1.829, 4.791, 23.645], [3.363, 8.298, 20.126], [7.13, 6.53, 21.687], [2.967, 4.27, 19.253], [3.605, 10.155, 19.538], [4.6, 3.036, 21.876], [4.598, 10.039, 21.884], [9.851, 6.54, 21.879], [1.827, 1.286, 23.635], [9.524, 4.791, 23.695], [1.466, 0.879, 15.932], [6.027, 8.245, 20.071], [8.38, 6.536, 23.272], [5.715, 1.288, 22.174], [9.522, 1.282, 23.69], [8.378, 3.037, 23.277], [4.677, 10.161, 14.811], [1.874, 3.04, 21.682], [1.226, 3.084, 19.245], [4.49, 3.005, 19.662], [7.13, 3.037, 21.691], [5.293, 2.649, 17.906], [9.85, 3.04, 21.887], [0.285, 1.449, 20.098], [0.107, 10.346, 18.946], [9.844, 10.036, 21.874], [7.083, 8.286, 23.641], [8.706, 4.231, 17.344], [1.874, 10.033, 21.682], [1.879, 6.536, 21.682], [6.716, 1.072, 18.095], [10.088, 6.535, 19.267], [4.269, 1.291, 23.695], [6.596, 6.309, 19.212], [3.126, 6.535, 23.27], [1.989, 9.709, 18.318], [8.311, 8.522, 16.818], [3.028, 6.433, 19.74], [10.179, 9.518, 17.071], [0.557, 4.926, 20.123], [9.858, 6.943, 17.258], [0.465, 4.79, 22.168], [8.222, 7.804, 18.943], [1.831, 8.288, 23.639], [0.843, 1.524, 17.677], [0.066, 8.447, 19.956], [8.378, 10.036, 23.271], [7.08, 1.29, 23.65], [1.228, 8.09, 16.871], [1.882, 9.504, 15.451], [4.271, 4.782, 23.69], [0.464, 8.29, 22.164], [5.712, 8.287, 22.17], [0.109, 4.014, 17.848], [2.969, 1.644, 19.543], [8.437, 5.308, 19.113], [6.682, 5.056, 17.25], [5.639, 1.204, 20.01], [8.693, 7.84, 15.062], [8.028, 2.816, 13.658], [3.868, 7.955, 16.069], [9.787, 6.414, 15.256], [1.074, 6.85, 15.316], [9.966, 0.617, 11.986], [4.861, 10.252, 17.971], [6.347, 7.717, 16.822], [4.627, 6.455, 18.483], [1.91, 4.406, 15.51], [5.655, 4.723, 20.098], [1.634, 6.797, 18.404], [4.936, 6.474, 16.644], [5.315, 9.299, 16.462], [0.221, 1.25, 14.483], [7.581, 9.232, 20.004], [1.657, 5.387, 12.769], [3.279, 8.787, 14.477], [5.551, 3.73, 16.445]]}, "structure_after_r2SCAN": {"cell_angstrom": [10.5, 10.5, 29.0], "elements": "O Si Si O O Si Si O O Si O O O O O O Si Si O O O O O Si O O O O O Si O O Si Si Si O O O O O Si O Si O O Si O Si O O O O O O Si Si Si O Si O Si O O O O O Si Si Si O O O O O Hf O O O O O Hf O Hf O Hf O O O O Hf O O O O O Hf O Hf Hf O Hf O O Hf Hf O O O O Hf O O Hf O O Hf Hf O Hf Hf O Hf Hf O O O Hf O O O O Hf O Hf O O Hf Hf O O O O O O Tl O Ga O O O O O Tl O O Ga Ga O Ga O Ga Ga", "tags": "100010010110110111110011000011111010011100101100100110011100101100100111222212212121221211222221122221211212112212211212111111212112211222111111111111111111111111", "positions_angstrom": [[0.795, 4.102, 10.464], [0.858, 0.258, 6.692], [0.683, 7.931, 6.344], [0.767, 7.976, 7.974], [0.455, 2.917, 12.754], [5.648, 7.048, 6.598], [1.409, 3.101, 6.757], [4.26, 5.859, 12.446], [6.904, 7.275, 5.546], [4.402, 1.304, 14.356], [5.584, 2.025, 15.235], [8.52, 2.298, 8.219], [4.642, 1.821, 12.828], [6.172, 10.392, 12.076], [2.857, 6.079, 8.063], [4.049, 0.315, 10.779], [2.715, 6.39, 12.2], [5.283, 1.106, 11.473], [9.526, 5.242, 12.003], [1.933, 9.396, 10.334], [10.346, 3.455, 6.498], [1.143, 9.414, 5.81], [3.944, 4.888, 15.52], [9.126, 10.301, 10.804], [4.306, 6.373, 5.942], [8.108, 4.556, 6.998], [7.948, 8.412, 7.63], [8.141, 2.042, 5.746], [8.263, 9.093, 11.494], [7.615, 2.451, 9.702], [8.467, 3.324, 10.887], [2.452, 6.496, 10.597], [5.522, 6.257, 11.473], [8.178, 8.204, 6.01], [6.678, 9.107, 11.228], [1.36, 10.481, 8.214], [1.685, 6.778, 5.816], [1.954, 1.748, 10.508], [6.362, 9.293, 9.641], [1.98, 0.445, 12.576], [8.206, 0.493, 6.3], [6.148, 6.028, 7.746], [0.568, 1.263, 12.907], [6.993, 0.261, 7.394], [2.559, 7.844, 12.844], [2.466, 0.286, 10.989], [1.627, 2.932, 8.344], [8.802, 3.104, 6.823], [9.97, 9.461, 9.724], [5.395, 8.51, 7.328], [6.852, 3.969, 9.249], [8.209, 0.91, 10.149], [4.92, 6.149, 9.966], [9.749, 0.4, 6.814], [2.838, 5.842, 6.469], [1.975, 3.199, 9.835], [8.245, 4.95, 10.923], [6.865, 5.369, 11.724], [6.639, 9.308, 8.063], [1.596, 1.596, 6.124], [0.428, 4.382, 11.994], [2.412, 4.269, 6.184], [5.931, 7.793, 11.783], [6.095, 2.046, 10.482], [9.667, 7.594, 5.82], [8.064, 9.692, 5.305], [3.411, 5.702, 9.548], [0.899, 9.18, 9.065], [7.376, 5.182, 8.315], [8.363, 5.829, 9.519], [6.814, 10.168, 16.254], [3.323, 4.099, 9.881], [4.22, 6.668, 21.576], [3.89, 8.418, 23.387], [2.742, 10.168, 22.961], [6.699, 4.918, 23.34], [7.665, 2.526, 17.09], [9.144, 8.421, 23.384], [6.742, 10.172, 21.381], [7.996, 0.193, 18.647], [0.078, 1.418, 21.854], [8.818, 4.786, 15.084], [5.335, 4.918, 21.862], [3.002, 1.697, 15.11], [2.745, 3.168, 22.958], [1.447, 4.924, 23.337], [3.0, 8.444, 19.776], [6.748, 6.662, 21.379], [2.591, 4.363, 18.967], [3.419, 10.291, 19.21], [4.218, 3.168, 21.568], [4.216, 10.171, 21.576], [9.469, 6.672, 21.571], [1.446, 1.418, 23.327], [9.143, 4.924, 23.387], [1.476, 0.742, 15.972], [5.639, 8.486, 19.754], [7.998, 6.669, 22.964], [5.333, 1.421, 21.866], [9.141, 1.414, 23.382], [7.996, 3.17, 22.969], [4.484, 10.154, 14.481], [1.492, 3.172, 21.374], [0.86, 3.181, 18.952], [4.15, 3.145, 19.347], [6.748, 3.169, 21.383], [4.962, 2.754, 17.616], [9.468, 3.172, 21.579], [-0.093, 1.557, 19.811], [-0.162, 10.438, 18.682], [9.462, 10.169, 21.566], [6.702, 8.418, 23.333], [8.343, 4.349, 16.992], [1.492, 10.166, 21.374], [1.497, 6.668, 21.374], [6.38, 1.178, 17.638], [9.722, 6.627, 19.026], [3.887, 1.423, 23.386], [6.249, 6.602, 18.946], [2.745, 6.668, 22.962], [1.727, 9.928, 17.936], [8.07, 8.573, 16.614], [2.76, 6.558, 19.419], [9.925, 9.576, 16.808], [0.121, 4.995, 19.842], [9.474, 7.005, 17.028], [0.083, 4.923, 21.86], [7.992, 7.954, 18.944], [1.449, 8.42, 23.331], [0.566, 1.665, 17.437], [-0.146, 8.569, 19.652], [7.996, 10.168, 22.963], [6.699, 1.423, 23.342], [0.83, 8.056, 16.588], [1.897, 9.339, 15.377], [3.889, 4.914, 23.381], [0.082, 8.422, 21.856], [5.331, 8.42, 21.862], [-0.301, 4.126, 17.592], [2.66, 1.727, 19.271], [7.978, 5.49, 18.701], [6.309, 5.043, 16.601], [5.268, 1.259, 19.667], [8.273, 7.874, 14.836], [7.99, 2.535, 13.541], [4.204, 7.825, 15.449], [9.39, 6.455, 14.805], [0.648, 6.887, 15.018], [9.979, 0.541, 11.98], [4.551, 10.307, 17.541], [6.255, 7.657, 17.023], [4.271, 6.556, 18.104], [1.532, 4.337, 15.369], [5.239, 4.916, 19.784], [1.294, 6.848, 18.129], [4.848, 6.305, 16.308], [5.179, 9.232, 16.172], [0.244, 1.055, 14.476], [7.238, 9.453, 19.726], [1.604, 5.28, 12.72], [3.185, 8.769, 14.195], [5.164, 3.657, 16.024]]}, "run_times": ["melt and quench of 2 cells with the learned potential PET-MAD, 64 runs (162 atoms): 3,101 to 7,456 s each on 4 vCPUs (AMD EPYC, Intel Xeon).", "r²SCAN relaxation, 126 runs (162 atoms): 112 to 1,014 s each on 16 vCPUs (AMD EPYC, Intel Xeon).", "HSE06 single point, 4 runs (162 atoms): 435 to 557 s each on 16 vCPUs (AMD EPYC)."]}